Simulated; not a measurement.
{"formula": "BaIrSb2", "space_group": "Cmcm", "property": "Bader charges", "method": {"name": "r²SCAN+rVV10, with Bader's analysis of the density", "program": "our DFT code", "known_error": "In our tests on over 100 crystals, our DFT code's and VASP's mean charges of an element differed by 0.01 e in the median, and by about 0.3 e at most, in perchlorates, where our DFT code's match a calculation with all the electrons."}, "notes": ["Sites are numbered by element in the order of the structure's list, and are given only where an element's atoms differ by 0.05 e or more.", "A Bader charge is not an oxidation state: in a salt it's usually smaller, and in an alloy it also counts how the atoms share the space.", "Our own script averages the atoms' charges, and gives any maximum of the density on a bond between two like atoms of a non-metal or metalloid to those atoms.", "Electrons between the atoms, as in an electride, count as an atom's unless the density has a maximum there.", "The values leave out spin–orbit coupling."], "structure": {"cell": {"a": 4.841, "b": 18.504, "c": 4.83}, "sites": [["Ba", "4c", 0, 0.1071, 0.25], ["Ir", "4c", 0, 0.3112, 0.25], ["Sb", "4c", 0, 0.4516, 0.25], ["Sb", "4c", 0, 0.7503, 0.25]], "relaxed_in": "r²SCAN+rVV10", "starting_structure": "a calculated one from the Open Quantum Materials Database"}, "values": {"mean_charges_e": {"Ba": 1.27, "Ir": -1.09, "Sb": -0.09}, "charges_of_unlike_sites_e": {"Sb1": -0.49, "Sb2": 0.31}, "mean_basin_volumes_Å3": {"Ba": 26.6, "Ir": 24.9, "Sb": 28.3}}, "ground_state": {"method": "r²SCAN+rVV10", "program": "our DFT code", "energy_above_hull_meV_per_atom": 0, "magnetic_order": "none"}, "run_times": {"this_property": ["Our DFT code, r²SCAN+rVV10 single point with Bader charges (8 atoms, 400 k-points): 37 s on 4 vCPUs (AMD EPYC)."]}}